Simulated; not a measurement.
{"formula": "La2Co3Ge", "space_group": "R-3m", "property": "relaxed structure and formation energy", "method": {"name": "r²SCAN", "program": "dft", "known_error": "On magnetic metals in our tests, it missed measured formation enthalpies by 0.08 eV per atom and volumes by 2% on average. Its competing phases and elements may have used any of our builds. Put on one zero, their energies agreed within 0.13 meV per atom in nine of ten, but about one magnetic run in fifty ended in another state."}, "notes": ["A learned potential took the relaxation's first steps, and DFT finished it. No distortion of lower symmetry was looked for, except any that an order of spins or orbitals brings, so the crystal may be unstable against one.", "The hull is built from a list of measured and predicted phases of these elements, in the same method. Most of those were relaxed by a learned potential and then loosely by DFT, which in a few left the potential's cell as it was.", "In our tests the cohesive energies of 22 transition metals missed by 0.4 eV per atom on average, and a compound carries its elements' errors in proportion.", "The states at the Fermi level are averaged over about 0.1 eV.", "The formation energy is relative to double hcp La, ferromagnetic fcc Co (lower in r²SCAN than its usual form) and diamond Ge.", "Our list of phases has no other structure of this formula, so none was compared.", "r²SCAN puts the magnetic metals Cr, Fe and Co too low in energy beside many of their compounds, so one that has been made can seem unstable, most of all where that element is among its competing phases. In our tests, the formation energies of CoSb, Co₂P, Zr₂Co, HfCo₂, FeGe, FeSi and Cr₃Si lay about 0.1 to 0.2 eV per atom above measured ones, but those of Pt's alloys with Cr or Fe (CrPt₃, FePt, FePt₃ and Fe₃Pt) lay about as far below.", "r²SCAN can give a metal moments that are too large, or that the real one lacks, and can choose the wrong order."], "caution": "Some of these results are doubtful; see the notes after them.", "values": {"formation_energy_eV_per_atom": -0.134, "energy_above_hull_meV_per_atom": 262, "cohesive_energy_eV_per_atom": 4.45, "band_gap_eV": 0.0, "states_at_fermi_level_per_eV_per_atom": 0.6, "unenhanced_sommerfeld_coefficient_mJ_per_K2_per_mol_of_atoms": 1.42, "density_g_per_cm3": 7.88, "volume_Å3_per_atom": 18.52, "magnetic_order": "antiferromagnetic", "kind_of_order_is_decided_in_this_method": false, "net_moment_μB_per_formula_unit": 0.0, "dimensions_of_bonding": 3, "is_polar": false, "nearest_neighbours_Å": {"Co–Co": 2.62, "Co–Ge": 2.79, "La–Co": 3.08}, "neighbours": {"La": "9 Co (6 at 3.08 and 3 at 3.40 Å), 3 Ge at 3.10 Å and 4 La (1 at 3.27 and 3 at 3.34 Å)", "Co": "4 Co at 2.62 Å, 2 Ge at 2.79 Å and 6 La (4 at 3.08 and 2 at 3.40 Å) [icosahedron]", "Ge": "6 Co at 2.79 Å and 6 La at 3.10 Å [icosahedron]"}, "lowest_mixture_of_other_formulas": [{"formula": "La4Ge3", "space_group": "I-43d", "share_of_atoms": 0.389, "formation_energy_eV_per_atom": -0.974, "structure_is_by_analogy": true}, {"formula": "LaCo3", "space_group": "R-3m", "share_of_atoms": 0.378, "formation_energy_eV_per_atom": -0.036, "structure_is_from": "Alexandria"}, {"formula": "LaCo13", "space_group": "Fm-3c", "share_of_atoms": 0.233, "formation_energy_eV_per_atom": -0.012, "structure_is_from": "the Materials Project"}], "energy_above_that_mixture_meV_per_atom": 262}, "structure": {"cell": {"a": 5.234, "c": 14.052}, "sites": [["La", "6c", 0, 0, 0.3838], ["Co", "9d", 0.5, 0, 0.5], ["Ge", "3a", 0, 0, 0]], "relaxed_in": "r²SCAN", "before_relaxation": {"source": "a calculated one from the Alexandria database", "space_group": "R-3m", "cell": {"a": 5.52, "c": 11.671}, "sites": [["La", "6c", 0, 0, 0.3675], ["Co", "9d", 0.5, 0, 0.5], ["Ge", "3a", 0, 0, 0]]}}, "notes_on_the_results": {"notes": ["The crystal's relaxation moved far from the starting structure.", "The magnetic order is undecided, since the lowest states are too close to rank with confidence.", "In its magnetic order, a distortion shifts atoms by up to 0.01 Å, which is averaged out in the structure that is given."]}, "run_times": {"relaxation_and_ground_state": ["The learned potential PET-OMat, first guess at the structure, which DFT may not use (6 atoms): 7 s on 4 vCPUs (AMD EPYC).", "r²SCAN single point, 28 runs: from 6 s (6 atoms, 7×7×7 k-mesh, light settings) to 42 s (6 atoms, 1,024 k-points, spin-polarised) on 4 vCPUs (Intel Xeon), summing to 8.3 min.", "r²SCAN single point, 20 runs (spin-polarised): from 10 s (24 atoms, 100 k-points, light settings) to 34 s (24 atoms, 256 k-points) on 16 vCPUs, summing to 7.3 min.", "r²SCAN relaxation, 13 runs (spin-polarised): from 13 s (6 atoms, 500 k-points, 6 steps) to 76 s (12 atoms, 196 k-points, 12 steps) on 16 vCPUs, summing to 7.1 min.", "r²SCAN single point with band energies (24 atoms, 256 k-points, bands at 88 k-points, spin-polarised): 2.4 min on 16 vCPUs (Intel Xeon).", "Together these used 5.1 vCPU-hours."]}}